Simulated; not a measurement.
{"formula": "Rh2SnBi", "space_group": "P2_1/c", "property": "electric field gradients and quadrupole couplings", "method": {"name": "r²SCAN", "program": "dft", "known_error": "In our tests on 74 crystals, 83 quadrupole couplings of various elements lay typically 10% from the measured ones, and within 25% four times in five, though small ones can be far off."}, "notes": ["The gradients are for atoms at rest. Vzz is the tensor's principal value of largest size. A coupling is the size of eQVzz/h, for the isotope's tabulated quadrupole moment Q (Stone, IAEA, INDC(NDS)-0833, 2021, and for Bi arXiv:2503.19488). A site's number counts its element's sites in the structure's order. The gradients are calculated with harder PAW data than usual, which can change the gradients at elements other than Bi by about a tenth.", "Spin–orbit coupling is left out, which can move the gradients at and beside Sn and Bi. In our tests it moved some heavy elements' by next to nothing, and Bi's in Bi₂Se₃ by over half."], "caution": "Some of these results are doubtful; see the notes after them.", "values": {"sites": {"Rh1": {"Vzz_1e21_V_per_m2": 5.08, "asymmetry": 0.67}, "Rh2": {"Vzz_1e21_V_per_m2": 2.48, "asymmetry": 0.46}, "Sn": {"Vzz_1e21_V_per_m2": 8.76, "asymmetry": 0.98}, "Bi": {"Vzz_1e21_V_per_m2": 27.9, "asymmetry": 0.65, "Vzz_axis": "at 86° to its shortest bond (to Rh)", "isotope": "209Bi", "quadrupole_coupling_size_MHz": 284, "highest_NQR_line_MHz": 45.7}}}, "structure": {"cell": {"a": 7.933, "b": 6.711, "c": 5.882, "beta": 90}, "sites": [["Rh", "4e", 0.1172, 0.2067, 0.4953], ["Rh", "4e", 0.3658, 0.71, 0.0065], ["Sn", "4e", 0.1215, 0.584, 0.2979], ["Bi", "4e", 0.372, 0.0905, 0.2058]], "relaxed_in": "r²SCAN", "starting_structure": "a calculated one from the Alexandria database"}, "ground_state": {"method": "r²SCAN", "program": "dft", "energy_above_hull_meV_per_atom": 0, "magnetic_order": "none"}, "notes_on_the_results": {"notes": ["By Löwdin's projections, Bi's p orbital along the axis of Vzz holds 0.97 electrons, and the two across it 1.07 each on average. These counts move charge from anions to cations, so they compare only between sites with like neighbours, and to about 0.03 electron. In our tests an imbalance of under 0.2 electron followed the gradient poorly.", "At Rh1, Rh2 and Sn, a coarser mesh of k-points may change the gradient by up to a quarter, or by 0.04 × 10²¹ V/m² where it is small.", "Where the asymmetry is near 1, Vzz's sign and axis say little."]}, "run_times": {"this_property": ["r²SCAN single point with electric field gradients, 2 runs (16 atoms, 800 eV cutoff): 45 s (280 k-points) and 95 s (588 k-points) on 16 vCPUs (Intel Xeon).", "r²SCAN single point (16 atoms, 280 k-points): 40 s on 16 vCPUs (Intel Xeon).", "Together these used 48 vCPU-minutes."]}}